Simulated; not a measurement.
{"formula": "Ca3SiO5", "space_group": "P6_3mc", "property": "second-order optical susceptibility", "method": {"name": "r²SCAN perturbation theory to third order, for the electrons at low frequency with the ions held", "program": "The DFT code, with our own scripts for the figures over directions", "known_error": "In our tests on 17 crystals with gaps over 1.5 eV in r²SCAN, a main entry was typically 15% from the one measured with infrared light and at worst 3 times it, in NaNO₂, and small entries were far rougher."}, "notes": ["The response has local fields but no excitons, and keeps r²SCAN's own gap, which is about 3.4 eV on its k-mesh, though a mesh can miss the band edges.", "d is half of χ⁽²⁾, in Voigt's notation with x along a and z along c. Symmetry, and Kleinman's at low frequency, gives the entries that aren't listed, and all change sign in the inverted crystal.", "A powder's d is Kurtz and Perry's root mean square over orientations, which ignores phase matching. The largest d is a size, without its sign.", "Miller's ratio is the powder's d over the cube of the mean linear susceptibility.", "The remaining notes are on the crystal's structure and ground state.", "The gap in r²SCAN is typically 20 to 30% too narrow, by our tests."], "values": {"powder_d_pm_per_V": 0.67, "largest_d_with_pump_and_harmonic_polarised_alike_pm_per_V": 0.95, "light_polarised_for_that_d": "along c", "d_pm_per_V": {"d33": -0.95, "d31": 0.68}, "refractive_indices_for_light_polarised": {"across c": 1.733, "along c": 1.737}, "miller_ratio_pm_per_V": 0.082}, "measured": ["Measured on Ca3SiO5 (phase not stated): refractive index 1.722 (at 589 nm, in the basal plane).", "Measured on Ca3SiO5 (hatrurite, R3m): refractive index 1.718 (at 589 nm, along c).", "Measured on Ca3SiO5 (phase not stated): refractive index 1.724 (at 589 nm, in the basal plane).", "Measured on Ca3SiO5 (hexagonal, R3m): refractive index 1.716 (at 589 nm, along c)."], "structure": {"cell": {"a": 7.193, "c": 5.464}, "sites": [["Ca", "6c", 0.1511, 0.8489, 0], ["Si", "2b", "1/3", "2/3", 0.464], ["O", "2a", 0, 0, 0.2573], ["O", "2b", "1/3", "2/3", 0.161], ["O", "6c", 0.2095, 0.7905, 0.5631]], "relaxed_in": "r²SCAN", "starting_structure": "a calculated one from the Materials Project"}, "ground_state": {"method": "r²SCAN", "program": "dft", "energy_above_hull_meV_per_atom": 28, "magnetic_order": "none"}, "notes_on_the_results": {"notes": ["The remaining notes are on the crystal's structure and ground state.", "Another structure of this formula, one from the Materials Project in space group P-1, lies 12 meV per atom below the crystal."]}, "run_times": {"this_property": ["r²SCAN DFPT Raman tensors and χ⁽²⁾ with their ground state (18 atoms, 3×3×3 k-mesh, 80-point k-mesh for the density and further k-points of its own for the field's response): 36 s on 16 vCPUs (AMD EPYC)."]}}